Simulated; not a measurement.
{"series": "Cu on Zn's site in ZnO, at each charge, as a scatterer of heat", "what_changes": "the charge", "about": "These values are gathered from the members' own records, and the series may have further members that aren't given here. A pair of members is compared in the methods that have both. The methods disagree on it if two put it in opposite orders, each by more than any stated margin, and it's otherwise too close to tell if one is within that margin. Signs are counted likewise. A percentage is null where the mean size is within the margin. Agreement between methods doesn't show that they're right.", "quantities": [{"quantity": "the thermal resistivity that 1e20 defects per cm³ add at 300 K, in m K/kW", "methods_and_checks": ["Each value is from VASP's force constants in that method, our T-matrix for one defect, and phono3py's Boltzmann equation, with our own sum over the three lowest branches. HSE06 and PBEsol take part of their force constants from r²SCAN, so the three aren't independent. Scattering by free carriers is left out, and for dopants that give them the measured added resistivity is typically four times r²SCAN's. For other impurities r²SCAN's is typically off by a factor of 1.6, either way. Both missed our pass mark of 1.5. Defects nearly always lower the conductivity, so the tally of signs says little here."], "members": [{"member": "a charge of +1", "r²SCAN": 5.15}, {"member": "a charge of 0", "r²SCAN": 7.01, "HSE06": 13.9}]}, {"quantity": "the fall in the conductivity, as a mean over directions, at 300 K with 1e20 defects per cm³, in per cent", "methods_and_checks": ["Each value is from VASP's force constants in that method, our T-matrix for one defect, and phono3py's Boltzmann equation, with our own sum over the three lowest branches. HSE06 and PBEsol take part of their force constants from r²SCAN, so the three aren't independent. Scattering by free carriers is left out, and for dopants that give them the measured added resistivity is typically four times r²SCAN's. For other impurities r²SCAN's is typically off by a factor of 1.6, either way. Both missed our pass mark of 1.5. Defects nearly always lower the conductivity, so the tally of signs says little here."], "members": [{"member": "a charge of +1", "r²SCAN": 19.0}, {"member": "a charge of 0", "r²SCAN": 24.2, "HSE06": 41.7}]}, {"quantity": "the guest's mean stiffness against being moved alone, as a change in per cent from that of the atom that it replaces", "methods_and_checks": ["Each value is from VASP's force constants in that method, our T-matrix for one defect, and phono3py's Boltzmann equation, with our own sum over the three lowest branches. HSE06 and PBEsol take part of their force constants from r²SCAN, so the three aren't independent. Scattering by free carriers is left out, and for dopants that give them the measured added resistivity is typically four times r²SCAN's. For other impurities r²SCAN's is typically off by a factor of 1.6, either way. Both missed our pass mark of 1.5."], "members": [{"member": "a charge of +1", "r²SCAN": 0.0}, {"member": "a charge of 0", "r²SCAN": -37.0, "HSE06": -15.0}]}]}